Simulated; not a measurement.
{"formula": "Pb4Cu(SO4)2(OH)6", "space_group": "P-1", "property": "dielectric response", "method": {"name": "r²SCAN finite displacements for the vibrations and the Born charges, by forces and Berry phases, and HSE06 perturbation theory for the electronic permittivity, at 0 K, in its magnetic order", "program": "dft", "known_error": "In our tests of this method on magnetic insulators in which HSE06 gave a value, most of them with a U, the electronic permittivity was typically 5% from the measured one (12 crystals, whose mean errors reached 10%), and the static one typically 7% (15, many measured at room temperature, whose mean errors reached 21%), but no tested crystal was molecular or hydrogen-bonded."}, "notes": ["Perturbation theory here doesn't take r²SCAN with spin, so the electronic permittivity is HSE06's, on the same structure.", "Harmonic stretches of bonds to H lie several per cent above the real ones.", "Any group that turns in the real crystal, and would add to the static permittivity, is held here in one orientation.", "The indices and the reflectance, at normal incidence, hold well below the gap and above the vibrations, and the polarisability is by Clausius and Mossotti's relation. A single permittivity is a mean over directions, and the single index and the reflectance follow from the mean electronic permittivity. The principal indices are listed lowest first, and the birefringence is their spread.", "Tensors have x along a and y in the plane of a and b, and a Born tensor is that of the atom at its site's listed position, with a row for each direction of the field. An element's sites are numbered in the structure's order.", "The listed frequencies are harmonic, at Γ and transverse, with each degenerate set given once. Stability away from Γ wasn't calculated.", "The values leave out spin–orbit coupling.", "The remaining notes are on the crystal's structure and ground state.", "r²SCAN can choose the wrong magnetic order, or give one to a crystal that really has none."], "caution": "The crystal's structure or ground state is in some doubt; see the notes after the results.", "structure": {"cell": {"a": 5.816, "b": 7.984, "c": 7.993, "alpha": 112.09, "beta": 97.54, "gamma": 100.16}, "sites": [["Pb", "2i", 0.3699, 0.2549, 0.4885], ["Pb", "2i", 0.4424, 0.7288, 0.9538], ["Cu", "1a", 0, 0, 0], ["H", "2i", 0.157, 0.3432, 0.1953], ["H", "2i", 0.1809, 0.5898, 0.551], ["H", "2i", 0.2178, 0.919, 0.7504], ["S", "2i", 0.0606, 0.7366, 0.2779], ["O", "2i", 0.0836, 0.8085, 0.483], ["O", "2i", 0.1692, 0.5757, 0.2165], ["O", "2i", 0.1906, 0.8847, 0.2301], ["O", "2i", 0.1968, 0.317, 0.8104], ["O", "2i", 0.2102, 0.2312, 0.1861], ["O", "2i", 0.2751, 0.9565, 0.8821], ["O", "2i", 0.3227, 0.564, 0.6041]], "relaxed_in": "r²SCAN", "starting_structure": "a measured one from the Crystallography Open Database"}, "values": {"static_permittivity": 15.7, "electronic_permittivity": 3.35, "ionic_permittivity": 12.3, "refractive_index": 1.83, "principal_refractive_indices": [1.802, 1.834, 1.858], "birefringence": 0.056, "reflectance_below_the_gap": 0.086, "electronic_polarisability_Å3_per_formula_unit": 34.7, "static_permittivity_tensor": [[15.1, 3.7, -1.9], [3.7, 15.0, -0.5], [-1.9, -0.5, 16.9]], "electronic_permittivity_tensor": [[3.38, 0.07, -0.07], [0.07, 3.35, 0.02], [-0.07, 0.02, 3.33]], "born_charges_e": [{"site": "Pb1", "mean": 3.08, "tensor": [[2.93, 0.46, -0.16], [0.35, 3.17, 0.11], [-0.3, -0.02, 3.13]]}, {"site": "Pb2", "mean": 3.11, "tensor": [[3.05, -0.03, -0.13], [0.17, 3.06, 0.05], [-0.15, 0.12, 3.24]]}, {"site": "Cu", "mean": 1.88, "tensor": [[2.24, 0.4, -0.09], [-0.04, 1.59, 0.21], [0.14, 0.41, 1.83]]}, {"site": "H1", "mean": 0.56, "tensor": [[0.43, -0.3, -0.06], [-0.29, 1.0, 0.09], [-0.08, 0.14, 0.24]]}, {"site": "H2", "mean": 0.34, "tensor": [[0.42, -0.07, 0.08], [-0.08, 0.37, -0.18], [0.07, -0.19, 0.24]]}, {"site": "H3", "mean": 0.45, "tensor": [[0.29, -0.01, 0.06], [-0.03, 0.24, -0.02], [0.04, -0.02, 0.83]]}, {"site": "S", "mean": 3.78, "tensor": [[4.23, 0.23, -0.4], [0.47, 3.82, -0.44], [-0.13, -0.44, 3.29]]}, {"site": "O1", "mean": -1.83, "tensor": [[-1.88, -0.13, 0.36], [-0.2, -1.14, 0.38], [0.26, 0.25, -2.46]]}, {"site": "O2", "mean": -1.72, "tensor": [[-1.9, 0.7, 0.24], [0.52, -2.03, -0.17], [0.07, -0.19, -1.23]]}, {"site": "O3", "mean": -1.89, "tensor": [[-1.54, -0.58, 0.41], [-0.57, -2.63, 0.24], [0.35, 0.29, -1.5]]}, {"site": "O4", "mean": -1.82, "tensor": [[-2.57, -0.2, -0.57], [-0.29, -1.3, 0.11], [-0.47, 0.11, -1.61]]}, {"site": "O5", "mean": -1.68, "tensor": [[-1.58, -0.27, 0.02], [-0.15, -1.42, -0.01], [0.01, 0.15, -2.03]]}, {"site": "O6", "mean": -1.59, "tensor": [[-1.68, 0.26, -0.05], [0.19, -1.87, -0.12], [-0.05, -0.26, -1.22]]}, {"site": "O7", "mean": -1.74, "tensor": [[-1.3, -0.26, 0.24], [-0.04, -2.08, -0.15], [0.29, -0.13, -1.84]]}], "infrared_active_frequencies_cm-1": [53, 55, 72, 83, 92, 104, 107, 109, 123, 148, 157, 177, 233, 267, 282, 297, 325, 333, 358, 418, 424, 449, 493, 563, 583, 607, 630, 664, 777, 867, 890, 955, 970, 1053, 1075, 1113, 3494, 3644, 3721], "permittivity_that_each_adds": [0.17, 0.2, 3.05, 2.93, 1.68, 0.77, 0.6, 0.28, 0.3, 0.18, 0.22, 0.18, 0.46, 0.11, 0.09, 0.18, 0.02, 0.09, 0.13, 0.02, 0.04, 0.0, 0.04, 0.11, 0.03, 0.05, 0.02, 0.03, 0.02, 0.02, 0.01, 0.02, 0.0, 0.07, 0.11, 0.09, 0.01, 0.01, 0.0], "other_optical_frequencies_cm-1": [48, 52, 57, 72, 87, 97, 101, 106, 111, 119, 135, 153, 229, 255, 275, 284, 306, 325, 340, 368, 423, 448, 472, 579, 590, 611, 619, 724, 788, 863, 887, 949, 968, 1055, 1078, 1107, 3495, 3647, 3718], "highest_polar_longitudinal_frequency_cm-1": 3727}, "measured": ["Measured: refractive index 1.927 (chenite, single crystal, at 589 nm, greatest principal value).", "Measured: refractive index 1.871 (chenite, single crystal, at 589 nm, least principal value)."], "ground_state": {"method": "r²SCAN", "program": "dft", "energy_above_hull_meV_per_atom": 0, "magnetic_order": "ferromagnetic", "kind_of_order_is_decided_in_this_method": false}, "notes_on_the_results": {"notes": ["Of the 12.3 that the ions add to the mean permittivity, 3.05 comes from the vibration at 72 cm⁻¹ (kinetic energy 59% O, 20% Pb and 17% S), 2.93 from that at 83 cm⁻¹ (46% Pb, 36% O and 14% S) and 1.68 from that at 92 cm⁻¹ (55% O, 25% Pb and 18% S). The lowest vibration that adds 0.1 or more is at 53 cm⁻¹ (93% Pb), and adds 0.17. The polar vibrations' mean frequency, weighted by what each adds and taken over inverse squares, is 89 cm⁻¹.", "The lowest optical vibration's kinetic energy is 72% Pb and 20% O, and the highest one's 94% H.", "The structure's symmetry forbids piezoelectricity.", "For comparison, the crystal was relaxed again and calculated wholly in PBEsol, with a U of 7 eV on Cu. Its volume there is 0.5% smaller. Its gap on the k-mesh is then 2.27 eV. That gives a mean electronic permittivity of 3.78 and a static one of 15.5, with the lowest vibration at 48 cm⁻¹. That relaxation, and any run in PBEsol with phonons or Berry phases, count in this record's times, but not in its values.", "The remaining notes are on the crystal's structure and ground state.", "The magnetic order is undecided, since the lowest states are too close to rank with confidence.", "Without a U, the gap in r²SCAN of a compound with moments on an open d shell can be several times too narrow."]}, "run_times": {"this_property": ["r²SCAN finite-difference Γ-point phonons with their ground state (27 atoms, 48 k-points, spin-polarised): 21 min on 16 vCPUs (AMD EPYC).", "r²SCAN single point with Berry-phase polarisation, 82 runs (27 atoms, 80 k-points, spin-polarised): 19 to 49 s each on 16 vCPUs (AMD EPYC), summing to 40 min.", "HSE06 single point (27 atoms, 18 k-points, spin-polarised): 42 s on 16 vCPUs (AMD EPYC).", "HSE06 DFPT permittivity and Born charges with their ground state (27 atoms, 18 k-points, further k-points of its own for the field's response, spin-polarised): 5.3 min on 32 vCPUs (AMD EPYC).", "PBEsol+U single point, 2 runs (27 atoms, 36 k-points, spin-polarised): 9 s each on 16 vCPUs (AMD EPYC).", "PBEsol+U search for the lowest filling of the orbitals (27 atoms, 12 k-points, spin-polarised, light settings): 18 s on 4 vCPUs (AMD EPYC).", "PBEsol+U relaxation, 2 runs (27 atoms, spin-polarised): 40 s (36 k-points, 12 steps) and 41 s (140 k-points, 2 steps) on 16 vCPUs (AMD EPYC).", "PBEsol+U single point with band energies, 2 runs (27 atoms, 140 k-points, spin-polarised): 37 s (bands at 46 k-points) and 45 s (bands at 152 k-points) on 16 vCPUs (AMD EPYC).", "PBEsol+U DFPT Γ-point phonons, permittivity and Born charges with their ground state (27 atoms, 48 k-points, further k-points of its own for the field's response, spin-polarised): 3.6 min on 16 vCPUs (AMD EPYC).", "Together these used 21 vCPU-hours."]}}